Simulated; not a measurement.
{"material": "amorphous In₅₁Ge₂₆Si₂₃ oxide", "nominal_atomic_percent": {"Ge": 9.47, "In": 18.58, "O": 63.57, "Si": 8.38}, "how_its_cells_were_made": "The learned potential PET-MAD-S 1.6 cooled 6 melts of about 97 atoms (starting temperature 3400 to 4300 K) at 76 to 94 K/ps, with its pressure corrected to DFT's, to 45% of their starting temperature, and then to 300 K in a few ps. VASP, in r²SCAN+rVV10 without spin, then relaxed each glass's atoms and volume at 0 K. Springs kept the hot anions from pairing. So fast a quench leaves more disorder than a real glass has, and the composition may really crystallise or unmix.", "cell": "Number 3 of 6. One cell's values scatter about the glass's.", "atoms_in_the_cell": {"Ge": 9, "In": 18, "O": 63, "Si": 9}, "structure": {"method": "A learned potential's quench, last relaxed in r²SCAN+rVV10 by our DFT code.", "cubic_cell_side_angstrom": 11.046, "positions_angstrom": {"Ge": [[1.85, 3.89, 1.4], [8.49, 9.98, 10.74], [5.29, 9.42, 0.76], [9.54, 5.14, 7.55], [0.5, 9.05, 10.25], [6.74, 2.19, 7.43], [4.38, 7.9, 7.7], [3.61, 5.25, 3.38], [3.13, 5.0, 8.34]], "In": [[4.26, 6.19, 0.12], [10.0, 8.62, 7.33], [2.31, 2.08, 4.04], [0.49, 6.04, 10.09], [4.25, 2.55, 10.5], [7.07, 9.63, 4.96], [9.4, 4.94, 1.36], [1.97, 6.82, 5.87], [7.53, 1.76, 10.86], [3.72, 1.38, 7.44], [6.99, 4.66, 9.82], [6.93, 10.03, 8.29], [7.91, 3.04, 4.56], [7.12, 6.52, 6.53], [1.27, 7.24, 2.31], [9.15, 7.92, 2.57], [5.46, 1.21, 2.78], [3.94, 9.88, 3.93]], "O": [[1.13, 7.79, 0.31], [10.95, 8.93, 3.07], [8.44, 9.74, 3.37], [5.57, 10.07, 2.39], [7.21, 5.1, 4.82], [8.1, 0.08, 1.08], [2.61, 5.73, 9.87], [8.21, 9.55, 6.65], [9.97, 4.13, 6.19], [4.83, 7.8, 1.12], [8.08, 2.08, 6.39], [10.03, 0.8, 2.52], [8.48, 8.57, 9.35], [5.79, 2.92, 4.05], [5.39, 10.68, 5.03], [1.31, 3.47, 5.15], [0.19, 7.88, 8.94], [5.12, 4.44, 10.68], [9.35, 6.36, 10.76], [6.75, 6.68, 10.21], [3.74, 10.14, 0.34], [5.83, 0.67, 7.52], [10.88, 10.38, 7.65], [10.26, 9.93, 11.0], [8.25, 3.68, 0.11], [0.41, 4.68, 0.7], [3.13, 3.62, 2.81], [3.43, 0.69, 3.12], [2.34, 0.04, 6.84], [8.18, 8.44, 0.76], [6.43, 9.8, 10.5], [7.78, 4.98, 7.86], [2.28, 6.28, 3.93], [9.26, 6.74, 6.8], [10.56, 4.74, 8.84], [1.69, 10.21, 9.78], [7.54, 1.12, 3.43], [3.51, 8.13, 6.24], [4.53, 6.15, 8.07], [0.42, 8.22, 5.62], [3.98, 9.04, 8.99], [10.45, 6.35, 2.55], [10.17, 2.16, 4.64], [2.21, 8.93, 3.78], [5.73, 3.46, 6.7], [6.1, 8.18, 7.43], [0.31, 1.77, 6.89], [3.54, 3.31, 8.49], [2.78, 5.65, 1.61], [3.81, 0.71, 9.4], [6.7, 7.52, 4.6], [1.82, 5.41, 7.28], [0.56, 10.8, 5.04], [5.68, 1.74, 0.77], [2.42, 2.79, 0.24], [6.64, 2.66, 9.13], [3.79, 2.21, 5.56], [4.14, 4.82, 5.08], [8.23, 0.24, 9.52], [5.24, 5.82, 2.94], [9.15, 3.39, 2.77], [0.77, 2.72, 2.51], [7.77, 6.27, 2.45]], "Si": [[0.73, 9.31, 4.41], [4.88, 3.4, 5.32], [0.75, 0.2, 6.69], [3.29, 10.28, 9.85], [8.56, 0.15, 2.64], [6.68, 6.15, 3.63], [10.35, 2.31, 3.03], [11.02, 2.94, 5.84], [8.14, 7.4, 10.5]]}}, "density": {"method": "The volume that VASP's r²SCAN+rVV10 gave after the learned potential's quench.", "known_error": "It was 4% from the measured density (root mean square) in 45 oxide glasses and dense films.", "g_per_cm3": 4.9}, "thermal_conductivity": {"method": "Calculated by the harmonic theory of Allen and Feldman, in r²SCAN+rVV10 without spin, by our plane-wave PAW DFT code. That relaxed the cell's atoms again at its volume, to 0.003 eV/Å, and found its force constants by perturbation theory, at 500 eV and Γ. They were interpolated to 4×4×4 wavevectors, with the long-ranged forces of the Born charges. A mode's diffusivity sums its couplings to the others by the heat flux, and we gave that sum's delta function a Gaussian's standard deviation of 1.2 meV, which is four spacings of the lower half of the modes. The modes have Bose–Einstein statistics, and the structure is frozen at every temperature. Anharmonicity, the long free paths of sound waves, any electrons' heat and a film's interfaces are left out.", "known_error": "It usually reads low, and it failed its check on films. For about 55 bulk oxide glasses at room temperature, it gave a median 0.8 of the measured value, and 0.65 to 1.1 for eight in ten. About a quarter of those were measured as diffusivities, which we multiplied by our own heat capacities. For 19 oxide and nitride films the median was 0.8 too, but that range was 0.5 to 1.6, and it predicted the changes between one laboratory's films no better than assuming none. In–Zn and In–Ga–Zn oxides read 0.45 to 0.75, and no oxide of Hf or Zr could be checked. Other temperatures are nearly unchecked, and the cold values can be much lower still, as Si₃N₄'s was at 100 K.", "at_300_k_w_per_m_k": 0.601, "along_x_y_and_z_at_300_k_w_per_m_k": [0.614, 0.658, 0.529], "by_temperature_w_per_m_k": {"100 K": 0.377, "150 K": 0.473, "200 K": 0.532, "250 K": 0.572, "300 K": 0.601, "400 K": 0.637, "500 K": 0.658, "600 K": 0.671}}, "dielectric_response": {"method": "Perturbation theory in r²SCAN+rVV10 by our DFT code, on a shifted 2×2×2 mesh, with the ions' part from the harmonic modes at Γ. One soft mode can dominate that part in a cell.", "known_error": "These weren't themselves checked against measurements. In 356 oxide cells both constants were a median 2% above those of a method in VASP, whose static constant erred by about 25% against measured oxides. That one was 1.6 to 1.8 times too high for five of nine films with much La or Zr, and only 0.4 to 0.6 of the four highest measured constants, those of Nb₂O₅, SrTa₂O₆, LaLuO₃ and a bismuth borate.", "electronic_dielectric_constant": 3.32, "static_dielectric_constant": 12.1, "mean_born_charges_e": {"Ge": 3.39, "In": 3.2, "O": -1.86, "Si": 3.27}}, "run_times": ["r²SCAN+rVV10 relaxation, perturbation theory with a field and Allen–Feldman sums in our DFT code (99 atoms): 578 s on 16 vCPUs (AMD EPYC)."]}